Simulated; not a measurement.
{"formula": "V4Cr3Rh", "space_group": "P4/mmm", "property": "magnetic ground state among collinear orders", "method": {"name": "r²SCAN", "program": "dft", "known_error": "On metals of V to Ni other than oxides and halides in our tests, it told rightly whether a magnet has a net moment or is an antiferromagnet in 82 of 96, made strong magnets' net moments 14% too large on average, and gave moments to 13 of 22 that have no magnetic order. Its competing phases and elements may have used any of our builds. Put on one zero, their energies agreed within 0.13 meV per atom in nine of ten, but about one magnetic run in fifty ended in another state."}, "notes": ["The moments are spins alone, and a site's is that within a sphere whose radius is about 0.4 of its atom's shortest bond.", "A label such as Cr1 counts that element's sites, in the structure's order.", "Moments that are too large can reverse the polarisation's sign, as they do in iron.", "r²SCAN puts the magnetic metals Cr, Fe and Co too low in energy beside many of their compounds, so one that has been made can seem unstable, most of all where that element is among its competing phases.", "In our tests r²SCAN made most magnetic metals' net moments too large, a few by over half. A weak moment can be several times too large, and even a large one may not be real."], "caution": "Some of these results are doubtful; see the notes after them.", "values": {"magnetic_order": "ferrimagnetic", "kind_of_order_is_decided_in_this_method": true, "net_moment_μB_per_formula_unit": 0.61, "magnetisation_T": 0.069, "site_moments_μB": {"V": -1.06, "Cr1": 1.61, "Cr2": 1.8, "Cr3": 1.54, "Rh": 0.2}, "spin_polarisation_at_fermi_level_percent": -58, "list_of_orders": [{"order": "the ground state's order (spins opposed in all of the Cr1–V pairs at 2.54 Å)", "energy_meV_per_magnetic_atom": 0}, {"order": "no moments", "energy_meV_per_magnetic_atom": 58}]}, "structure": {"cell": {"a": 4.177, "c": 5.923}, "sites": [["V", "4i", 0, 0.5, 0.2433], ["Cr", "1a", 0, 0, 0], ["Cr", "1b", 0, 0, 0.5], ["Cr", "1c", 0.5, 0.5, 0], ["Rh", "1d", 0.5, 0.5, 0.5]], "relaxed_in": "r²SCAN", "starting_structure": "a calculated one from the Alexandria database"}, "ground_state": {"method": "r²SCAN", "program": "dft", "energy_above_hull_meV_per_atom": 35}, "notes_on_the_results": {"notes": ["By their coarse meshes of k-points, the list's energies can be several meV off.", "The polarisation is averaged over about 0.1 eV, and is negative since it favours the minority spin.", "Spins are opposed in all of the Cr1–V pairs at 2.54 Å and in all of the Cr3–V pairs at 2.54 Å.", "This is the lowest state found from 40 collinear starts. The list's distances and energies, per V or Cr atom, are from rougher runs with fewer k-points, on the structure relaxed from parallel spins. Some spins of a parallel start turned over by themselves, so there is no relaxed parallel state to compare with."]}}